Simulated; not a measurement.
{"formula": "Cs2SrV4O12", "space_group": "P4/mmm", "property": "infrared spectrum", "method": {"name": "r²SCAN, from the harmonic vibrations at Γ and the Born charges", "program": "dft", "known_error": "In our tests of r²SCAN on 200 measured infrared and Raman lines of 41 crystals, half of the frequencies were within 1.6% and nine in ten within 7%, soft ones worst, but no intensity was compared with a measurement."}, "notes": ["Only a few kinds of bond are examined in naming a mode's motion, so it may also stretch others.", "The lines are at their harmonic, transverse frequencies. Stability away from Γ wasn't calculated. Intensities are areas, averaged over directions and for a mole of the formula as it's written. A relative one has the largest as 100, and is null where symmetry forbids the line. Brackets give the direction of the field that is absorbed. Only the main shares of the kinetic energy are given.", "The remaining notes are on the crystal's structure and ground state.", "In a chromate or an alkali metal's vanadate, the gap in r²SCAN can be too wide, as four were by 15 to 23% in our tests."], "structure": {"cell": {"a": 7.922, "c": 5.612}, "sites": [["Cs", "2e", 0, 0.5, 0.5], ["Sr", "1b", 0, 0, 0.5], ["V", "4j", 0.2773, 0.2773, 0], ["O", "4n", 0.2371, 0.5, 0], ["O", "8r", 0.1938, 0.1938, 0.2402]], "relaxed_in": "r²SCAN", "starting_structure": "a measured one from the Crystallography Open Database"}, "values": {"infrared_active_lines": 14, "strongest_line_cm-1": 846, "its_intensity_km_per_mol": 9047, "total_intensity_km_per_mol": 14680, "highest_polar_longitudinal_frequency_cm-1": 1025, "lines": [{"frequency_cm-1": 31, "symmetry": "B1u", "relative_intensity": null, "raman_active": false, "kinetic_energy": "O 80%, V 20%", "motion": "bends V₄O₁₂ groups"}, {"frequency_cm-1": 57, "symmetry": "Eu (⊥ c)", "relative_intensity": 0, "raman_active": false, "kinetic_energy": "Cs 90%"}, {"frequency_cm-1": 61, "symmetry": "B2u", "relative_intensity": null, "raman_active": false, "kinetic_energy": "Cs 99%"}, {"frequency_cm-1": 62, "symmetry": "Eg", "relative_intensity": null, "raman_active": true, "kinetic_energy": "O 70%, V 30%", "motion": "turns V₄O₁₂ groups"}, {"frequency_cm-1": 69, "symmetry": "A2u (∥ c)", "relative_intensity": 0, "raman_active": false, "kinetic_energy": "Cs 55%, Sr 25%"}, {"frequency_cm-1": 69, "symmetry": "A2g", "relative_intensity": null, "raman_active": false, "kinetic_energy": "O 60%, V 40%", "motion": "turns V₄O₁₂ groups"}, {"frequency_cm-1": 83, "symmetry": "Eu (⊥ c)", "relative_intensity": 0, "raman_active": false, "kinetic_energy": "Cs 70%, V 15%"}, {"frequency_cm-1": 84, "symmetry": "B1g", "relative_intensity": null, "raman_active": true, "kinetic_energy": "O 87%", "motion": "bends V₄O₁₂ groups"}, {"frequency_cm-1": 111, "symmetry": "A2u (∥ c)", "relative_intensity": 2, "raman_active": false, "kinetic_energy": "O 73%", "motion": "bends V₄O₁₂ groups"}, {"frequency_cm-1": 116, "symmetry": "Eg", "relative_intensity": null, "raman_active": true, "kinetic_energy": "O 97%", "motion": "bends V₄O₁₂ groups"}, {"frequency_cm-1": 120, "symmetry": "B2g", "relative_intensity": null, "raman_active": true, "kinetic_energy": "V 58%, O 42%", "motion": "bends V₄O₁₂ groups"}, {"frequency_cm-1": 124, "symmetry": "B2u", "relative_intensity": null, "raman_active": false, "kinetic_energy": "O 100%", "motion": "bends V₄O₁₂ groups"}, {"frequency_cm-1": 125, "symmetry": "A2u (∥ c)", "relative_intensity": 2, "raman_active": false, "kinetic_energy": "Sr 50%, O 41%"}, {"frequency_cm-1": 141, "symmetry": "Eu (⊥ c)", "relative_intensity": 6, "raman_active": false, "kinetic_energy": "Sr 79%"}, {"frequency_cm-1": 208, "symmetry": "A1u", "relative_intensity": null, "raman_active": false, "kinetic_energy": "O 100%", "motion": "bends V₄O₁₂ groups"}, {"frequency_cm-1": 212, "symmetry": "Eu (⊥ c)", "relative_intensity": 1, "raman_active": false, "kinetic_energy": "O 98%", "motion": "bends V₄O₁₂ groups"}, {"frequency_cm-1": 232, "symmetry": "Eg", "relative_intensity": null, "raman_active": true, "kinetic_energy": "O 81%, V 19%", "motion": "bends V₄O₁₂ groups"}, {"frequency_cm-1": 244, "symmetry": "B1u", "relative_intensity": null, "raman_active": false, "kinetic_energy": "O 55%, V 45%", "motion": "bends V₄O₁₂ groups"}, {"frequency_cm-1": 250, "symmetry": "Eu (⊥ c)", "relative_intensity": 0, "raman_active": false, "kinetic_energy": "O 69%, V 30%", "motion": "bends V₄O₁₂ groups"}, {"frequency_cm-1": 258, "symmetry": "B1g", "relative_intensity": null, "raman_active": true, "kinetic_energy": "O 87%", "motion": "bends V₄O₁₂ groups"}, {"frequency_cm-1": 282, "symmetry": "A1g", "relative_intensity": null, "raman_active": true, "kinetic_energy": "O 64%, V 36%", "motion": "bends V₄O₁₂ groups"}, {"frequency_cm-1": 312, "symmetry": "A2g", "relative_intensity": null, "raman_active": false, "kinetic_energy": "O 58%, V 42%", "motion": "bends V₄O₁₂ groups"}, {"frequency_cm-1": 325, "symmetry": "B2u", "relative_intensity": null, "raman_active": false, "kinetic_energy": "O 100%", "motion": "bends V₄O₁₂ groups"}, {"frequency_cm-1": 332, "symmetry": "A1g", "relative_intensity": null, "raman_active": true, "kinetic_energy": "O 98%", "motion": "bends V₄O₁₂ groups"}, {"frequency_cm-1": 341, "symmetry": "Eg", "relative_intensity": null, "raman_active": true, "kinetic_energy": "O 87%", "motion": "bends V₄O₁₂ groups"}, {"frequency_cm-1": 356, "symmetry": "A2u (∥ c)", "relative_intensity": 0, "raman_active": false, "kinetic_energy": "O 81%, V 18%", "motion": "bends V₄O₁₂ groups"}, {"frequency_cm-1": 366, "symmetry": "B2g", "relative_intensity": null, "raman_active": true, "kinetic_energy": "O 86%", "motion": "bends V₄O₁₂ groups"}, {"frequency_cm-1": 366, "symmetry": "Eu (⊥ c)", "relative_intensity": 3, "raman_active": false, "kinetic_energy": "O 82%, V 17%", "motion": "bends V₄O₁₂ groups"}, {"frequency_cm-1": 443, "symmetry": "A1g", "relative_intensity": null, "raman_active": true, "kinetic_energy": "O 58%, V 42%"}, {"frequency_cm-1": 488, "symmetry": "Eu (⊥ c)", "relative_intensity": 7, "raman_active": false, "kinetic_energy": "V 66%, O 34%", "motion": "stretches V–O"}, {"frequency_cm-1": 574, "symmetry": "B1g", "relative_intensity": null, "raman_active": true, "kinetic_energy": "V 74%, O 26%", "motion": "stretches V–O"}, {"frequency_cm-1": 705, "symmetry": "A2g", "relative_intensity": null, "raman_active": false, "kinetic_energy": "O 82%, V 18%", "motion": "stretches V–O antisymmetrically"}, {"frequency_cm-1": 846, "symmetry": "Eu (⊥ c)", "relative_intensity": 100, "raman_active": false, "kinetic_energy": "O 78%, V 22%", "motion": "stretches V–O"}, {"frequency_cm-1": 866, "symmetry": "B2g", "relative_intensity": null, "raman_active": true, "kinetic_energy": "O 75%, V 25%", "motion": "stretches V–O"}, {"frequency_cm-1": 901, "symmetry": "B1u", "relative_intensity": null, "raman_active": false, "kinetic_energy": "O 65%, V 35%", "motion": "stretches V–O antisymmetrically"}, {"frequency_cm-1": 923, "symmetry": "Eg", "relative_intensity": null, "raman_active": true, "kinetic_energy": "O 66%, V 34%", "motion": "stretches V–O antisymmetrically"}, {"frequency_cm-1": 938, "symmetry": "A2u (∥ c)", "relative_intensity": 39, "raman_active": false, "kinetic_energy": "O 66%, V 34%", "motion": "stretches V–O antisymmetrically"}, {"frequency_cm-1": 963, "symmetry": "B2g", "relative_intensity": null, "raman_active": true, "kinetic_energy": "O 98%", "motion": "stretches V–O"}, {"frequency_cm-1": 976, "symmetry": "Eu (⊥ c)", "relative_intensity": 0, "raman_active": false, "kinetic_energy": "O 88%", "motion": "stretches V–O"}, {"frequency_cm-1": 1003, "symmetry": "A1g", "relative_intensity": null, "raman_active": true, "kinetic_energy": "O 80%, V 20%", "motion": "stretches V–O symmetrically"}]}, "ground_state": {"method": "r²SCAN", "program": "dft", "energy_above_hull_meV_per_atom": 0, "magnetic_order": "none"}, "notes_on_the_results": {"notes": ["By symmetry, the optical modes are 4A1g + 3B1g + 4B2g + 5Eg, seen in Raman spectra alone; 5A2u + 9Eu, seen in infrared spectra alone; and A1u + 3A2g + 3B1u + 3B2u, seen in neither.", "The Born charges, as means over directions and each element's atoms, are 1.35 for Cs, 3.51 for Sr, 3.68 for V and −1.74 for O. A line's dipole needn't follow from the mean Born charges, since their principal values run from 0.98 to 1.60 for Cs and from −4.69 to −0.52 for O."]}, "run_times": {"this_property": ["r²SCAN DFPT Γ-point phonons, permittivity and Born charges with their ground state (19 atoms, 24 k-points, further k-points of its own for the field's response): 23 s on 16 vCPUs (AMD EPYC)."]}}